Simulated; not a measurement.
{"formula": "Sr2YPaN4", "space_group": "P2/m", "property": "relaxed structure and formation energy", "method": {"name": "r²SCAN", "program": "dft", "known_error": "On compounds of Pa to Cm in our tests, with or without rVV10, it missed over 50 measured formation enthalpies by 0.07 to 0.08 eV per atom and 147 volumes by 2.2% on average. Its competing phases and elements may have used any of our builds. Put on one zero, their energies agreed within 0.13 meV per atom in nine of ten, but about one magnetic run in fifty ended in another state."}, "notes": ["A learned potential took the relaxation's first steps, and DFT finished it. No distortion of lower symmetry was looked for, except any that an order of spins or orbitals brings, so the crystal may be unstable against one.", "The values with spin–orbit coupling rest on a further run, with no atom moved. All the others leave it out. With Pa to Cm we haven't tested the coupling's effect on the formation energy against measurement, and it can differ much between functionals and between programs.", "The hull is built from a list of measured and predicted phases of these elements, in the same method. Most of those were relaxed by a learned potential and then loosely by DFT, which in a few left the potential's cell as it was.", "In our tests the cohesive energies of 22 transition metals missed by 0.4 eV per atom on average, and a compound carries its elements' errors in proportion.", "In our tests the cohesive energies of Th to Cm missed by up to 1 eV per atom.", "A label such as Sr1 counts that element's sites, in the structure's order.", "Our list of phases has no other structure of this formula, so none was compared.", "Few compounds of Pa have been made, so a missing competing phase is likelier than usual.", "Protactinium has no stable isotope, so this crystal is radioactive.", "The gap in r²SCAN is typically 20 to 30% too narrow, by our tests.", "With spin–orbit coupling a gap in r²SCAN is usually too narrow, so it needn't be nearer the real one than the gap without."], "structure": {"cell": {"a": 6.136, "b": 3.611, "c": 6.331, "beta": 108.61}, "sites": [["Sr", "1a", 0, 0, 0], ["Sr", "1e", 0.5, 0.5, 0], ["Y", "1f", 0, 0.5, 0.5], ["Pa", "1g", 0.5, 0, 0.5], ["N", "2m", 0.2549, 0, 0.7048], ["N", "2n", 0.2746, 0.5, 0.2945]], "relaxed_in": "r²SCAN", "before_relaxation": {"source": "a calculated one from the Alexandria database", "space_group": "P2/m", "cell": {"a": 6.17, "b": 3.627, "c": 6.358, "beta": 108.66}, "sites": [["Sr", "1a", 0, 0, 0], ["Sr", "1e", 0.5, 0.5, 0], ["Y", "1f", 0, 0.5, 0.5], ["Pa", "1g", 0.5, 0, 0.5], ["N", "2m", 0.2551, 0, 0.705], ["N", "2n", 0.2762, 0.5, 0.2958]]}}, "values": {"formation_energy_eV_per_atom": -1.596, "energy_above_hull_meV_per_atom": 16, "cohesive_energy_eV_per_atom": 5.75, "band_gap_eV": 1.17, "gap_is_direct": false, "least_direct_gap_eV": 1.25, "density_g_per_cm3": 6.89, "volume_Å3_per_atom": 16.62, "magnetic_order": "none", "formation_energy_with_spin_orbit_eV_per_atom": -1.608, "band_gap_with_spin_orbit_eV": 1.0, "least_direct_gap_with_spin_orbit_eV": 1.08, "dimensions_of_bonding": 3, "is_polar": false, "nearest_neighbours_Å": {"Pa–N": 2.28, "Y–N": 2.44, "Sr–N": 2.65}, "neighbours": {"Sr1": "6 N (4 at 2.75 and 2 at 2.79 Å) [SrN₆ octahedron, angles 82 to 98°]", "Sr2": "6 N (2 at 2.65 and 4 at 2.69 Å) [SrN₆ octahedron, angles 79 to 101°]", "Y": "6 N (2 at 2.44 and 4 at 2.47 Å), 4 Pa at 3.56 Å and 2 Y at 3.61 Å [YN₆ octahedron, angles 81 to 99°]", "Pa": "6 N (2 at 2.28 and 4 at 2.39 Å), 4 Y at 3.56 Å and 2 Pa at 3.61 Å [PaN₆ octahedron, angles 82 to 98°]", "N1": "1 Pa at 2.28 Å, 2 Y at 2.47 Å and 3 Sr (2 at 2.69 and 1 at 2.79 Å)", "N2": "2 Pa at 2.39 Å, 1 Y at 2.44 Å and 3 Sr (1 at 2.65 and 2 at 2.75 Å)"}, "shortest_distances_of_other_pairs_Å": {"Sr–Sr": 3.56, "Sr–Y": 3.64, "Sr–Pa": 3.64}, "lowest_mixture_of_other_formulas": [{"formula": "Sr2PaN3", "space_group": "Fddd", "share_of_atoms": 0.75, "formation_energy_eV_per_atom": -1.497, "structure_is_from": "Alexandria"}, {"formula": "YN", "space_group": "Fm-3m", "share_of_atoms": 0.25, "formation_energy_eV_per_atom": -1.959, "structure_is_from": "the Materials Project"}], "energy_above_that_mixture_meV_per_atom": 16}, "notes_on_the_results": {"notes": ["Through its 6 N, Sr1 shares edges with 6 Sr, 4 Y and 2 Pa, and corners with 6 Pa. Through its 6 N, Sr2 shares edges with 6 Sr, 2 Y and 4 Pa, and corners with 6 Y. Through its 6 N, Y shares edges with 6 Sr, 2 Y and 4 Pa, and corners with 6 Sr. Through its 6 N, Pa shares edges with 6 Sr, 4 Y and 2 Pa, and corners with 6 Sr.", "The formation energy is relative to fcc Sr (ferromagnetic in r²SCAN, unlike the real metal; the moments lower that metal by about 8 meV per Sr atom), hcp Y (ferromagnetic in r²SCAN, unlike the real metal; the moments lower that metal by about 40 meV per Y atom), tetragonal Pa and N₂ molecules.", "No moments survive from a start with parallel spins.", "The band gap is indirect, from the zone-boundary point k = (0.5, 0.5, −0.5) to Γ. The least direct gap lies at the zone-boundary point k = (0.5, 0.5, −0.5). Here k is in the reciprocal axes of the conventional cell."]}, "run_times": {"relaxation_and_ground_state": ["The learned potential PET-MAD, first guess at the structure, which DFT may not use (8 atoms): 18 s on 4 vCPUs (Intel Xeon).", "r²SCAN single point, 3 runs (8 atoms): from 4 s (50 k-points) to 14 s (294 k-points) on 4 vCPUs, summing to 25 s.", "r²SCAN relaxation (8 atoms, 80 k-points, 6 steps): 16 s on 4 vCPUs (Intel Xeon).", "r²SCAN single point with band energies, 2 runs (8 atoms, 80 k-points): 8 s (bands at 10 k-points) and 9 s (bands at 138 k-points) on 4 vCPUs.", "r²SCAN+SOC single point with band energies (8 atoms, 50 k-points, bands at 11 k-points): 8 s on 4 vCPUs (AMD EPYC).", "r²SCAN+SOC single point with band energies (8 atoms, 50 k-points, with a search for the band edges over many further k-points): 12 s on 16 vCPUs (Intel Xeon).", "Together these used 8.8 vCPU-minutes."]}}